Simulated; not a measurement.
{"subject": "Zn₂SnO₄ with Hf on 12.5% of the Sn sites (1.5×10²¹ cm⁻³)", "series": ["Dopants on 12.5% of the Sn sites of Zn₂SnO₄ (1.5×10²¹ cm⁻³)", "Hf on Sn in Zn₂SnO₄"], "host": {"name": "Zn₂SnO₄", "space_group": "P4_122", "conventional_vectors_ang": {"a": [6.133, 0.0, 0.0], "b": [0.0, 6.133, 0.0], "c": [0.0, 0.0, 8.615]}, "about": "Its lattice was relaxed beforehand in our DFT code, with r²SCAN. It's an inverse spinel with its octahedral Zn and Sn ordered.", "conduction_edge_at": "Γ", "valence_edge_at": "0.56 of the way from Γ to Z"}, "cell": {"about": "One neutral dopant in a periodic cell with the undoped lattice, so the dopants form an ordered array, all of them substitutional, with no pairs, clusters or compensating defects. It doesn't show whether so much can be dissolved, or how much of it would be active in a real sample. In particular, one neutral dopant can't form a negative DX centre by taking another's electron.", "formula": "Zn16Sn7O32Hf", "nearest_dopants_apart_ang": 8.7, "vectors_ang": [[6.133, 6.133, 0.0], [-6.133, 6.133, 0.0], [0.0, 6.133, 8.615]]}, "structure": {"method": "r²SCAN in VASP 6.6.1 (our patched build), on a k-mesh of 3×3×3, through Γ, with our own optimiser. PBEsol first relaxed 6 starts with no symmetry in a cell of 56 atoms: the dopant on its site, with its neighbours moved out or in, with a bond broken in either of two ways, and shaken. r²SCAN then relaxed the lowest few there, each with the symmetry that it nearly had, and the best once more with no symmetry and a bond stretched. A form with less symmetry is taken only if it's lower by about 0.03 eV. In r²SCAN, a dopant whose valence differs from the replaced atom's began with a moment, and unless one is given lost it, or was lower without it. A hybrid's own relaxation, which wasn't run, might trap a carrier that this leaves free.", "site": "Sn site, beside 6 O", "point_group": "2", "keeps_the_site's_symmetry": true, "dopant's_move_ang": 0.07, "bonds_ang": ["O 2.009", "O 2.009", "O 2.081", "O 2.081", "O 2.161", "O 2.161"], "the_replaced_atom's_bonds_ang": ["O 2.035", "O 2.035", "O 2.080", "O 2.080", "O 2.112", "O 2.112"], "atoms_near_the_dopant_ang": ["Hf 0.000 0.000 0.000", "O 1.502 -1.334 0.030", "O -1.502 -1.334 -0.029", "O 0.122 0.224 2.066", "O -0.122 0.224 -2.066", "O 1.489 1.564 0.089", "O -1.489 1.564 -0.089", "Zn -3.060 0.023 0.005", "Zn 3.060 0.023 -0.005", "Zn 1.696 -1.368 2.160", "Zn -1.697 -1.368 -2.159", "Sn 1.621 1.705 2.150", "Sn -1.621 1.705 -2.150", "Zn 1.526 -2.953 -1.090", "Zn -1.526 -2.953 1.090", "Zn -1.507 0.194 3.238", "Zn 1.507 0.194 -3.238", "O 2.995 0.197 2.095", "O -2.995 0.197 -2.095", "O -0.142 -2.934 -2.234", "O 0.142 -2.934 2.234", "Zn -1.517 3.199 1.060", "Zn 1.517 3.199 -1.061", "O 3.125 0.201 -2.101", "O -3.125 0.201 2.101", "O 0.133 3.197 2.235", "O -0.133 3.197 -2.235"]}, "lattice_strain": {"method": "r²SCAN in VASP 6.6.1 (our patched build): the doped cell's stress, less the undoped cell's and corrected for the plane waves' cutoff and the forces left on its atoms, over the host's stiffness. This is the strain that would free the cell, to first order, averaged over the dopant's orientations. It includes the free carriers' own effect. The bands below are at the undoped lattice, and the gap's further change is the undoped host's under this strain, in r²SCAN.", "known_error": "Against measured lattices, for 17 dopants in Si, Ge, diamond, GaAs, GaSb and two oxides, the median error in the strain over the dopants' density was 0.25 Å³, or 9%, with every sign right, which passed our check. In those oxides, Nb's in SrTiO₃ was 1% too large, and Sn's in In₂O₃ 37% too small. It has no layered host.", "mean_linear_strain_percent": 0.025, "by_axis_percent": {"across c": 0.046, "along c": -0.017}, "linear_strain_over_the_dopants'_density_ang3": 0.16, "gap's_further_change_eV": -0.002}, "bands": {"method": "Each method is a self-consistent run in VASP 6.6.1 (our patched build) on the structure above, with a Gaussian smearing of 0.08 eV and no spin–orbit coupling. Our own script unfolds its orbitals by projecting them on the host's Bloch states. A doped cell's band edge is where most of the weight of the host's edge state has gone, so the dopant's own states may lie in the gap beyond it. Where the dopant splits degenerate states, an edge or valley is the mean of those that fold onto one k-point of the cell. Changes are from the same cell with no dopant, and an edge's own shift is against the mean potential at the cores of the host's atoms beyond the dopant's neighbours. A share on an atom is that of the weight within all the atoms' spheres. Carriers count as free where over half of their orbital (or 35%, if that gives a whole number of them) lies on the host's few states nearest the edge, or nearly all on its nearest dozen, and the edge itself holds some. Two filled orbitals that share one such state evenly count as one. The plane waves reach 430 eV, with the PAW files Hf_pv, O_GW, Sn_d and Zn_GW. The array folds host states near the conduction edge onto each other, and the dopant's self-consistent potential mixes them. The scattering potential is the root-mean-square matrix element between those that first become nearly level, about 1.69 eV from the edge and 0.81 Å⁻¹ apart, times the cell's volume. Where a second band is nearly level at the same wavevector, the mean includes the element with it too, which may be zero by symmetry. In the Born approximation the rate of scattering between them goes as its square. It isn't a mobility, and says nothing of scattering between other states. It's left out where the dopant mixes them strongly with further levels.", "known_error": "It missed our check on the differences between one host's dopants. In our tests on F in ZnO and Al in Si, a cutoff of 620 eV with finer grids moved the meta-GGAs' change of gap, Fermi level and mass by at most 1%. For Al in 54 atoms of Si, a finer k-mesh moved HSE06's by 3%, 1% and under 1%. The array's shape matters. For 147 dopants in two shapes of cell, scaled to one concentration, r²SCAN's change of gap differed by a median of 0.012 eV (28% of it), and for one in ten by over 0.04 eV, or more than its own size.", "HSE06, a screened hybrid": {"k_mesh": "2×2×2, shifted off Γ", "spin": "It was run without spin.", "outcome": "It gives no free carriers.", "undoped_gap_eV": 3.226, "gap_change_eV": 0.158, "conduction_edge": {"shift_eV": 0.153, "weight_kept_percent": 96, "on_the_dopant_percent": 0.9}, "valence_edge": {"shift_eV": -0.005, "weight_kept_percent": 99, "on_the_dopant_percent": 0.1}, "gap_between_the_cell's_filled_and_empty_bands_at_the_k_points_run_eV": 3.358, "conduction_band_at_the_level_that_one_electron_for_each_dopant_would_reach": {"slope_over_the_undoped_band's": 0.99, "with_only_the_seven_nearest_put_down_to_the_array": 0.98, "with_the_array's_own_slowing": 0.95, "weight_kept_percent": 96, "on_the_dopant_percent": 0.7, "mostly_in_its_shell": "d", "on_the_replaced_atom_when_undoped_percent": 3.0}, "scattering_potential_for_electrons_eV_ang3": 46.0}, "r²SCAN, a meta-GGA": {"k_mesh": "4×4×4, shifted off Γ", "spin": "It was run without spin.", "outcome": "It gives no free carriers.", "undoped_gap_eV": 2.006, "gap_change_eV": 0.162, "conduction_edge": {"shift_eV": 0.151, "weight_kept_percent": 96, "on_the_dopant_percent": 1.0}, "valence_edge": {"shift_eV": -0.011, "weight_kept_percent": 99, "on_the_dopant_percent": 0.1}, "gap_between_the_cell's_filled_and_empty_bands_at_the_k_points_run_eV": 2.153, "conduction_band_at_the_level_that_one_electron_for_each_dopant_would_reach": {"slope_over_the_undoped_band's": 0.99, "with_only_the_seven_nearest_put_down_to_the_array": 0.98, "with_the_array's_own_slowing": 0.95, "weight_kept_percent": 96, "on_the_dopant_percent": 0.8, "mostly_in_its_shell": "d", "on_the_replaced_atom_when_undoped_percent": 2.7}, "scattering_potential_for_electrons_eV_ang3": 43.0}, "TASK, a meta-GGA made for band gaps": {"k_mesh": "4×4×4, shifted off Γ", "spin": "It was run without spin.", "outcome": "It gives no free carriers.", "undoped_gap_eV": 2.892, "gap_change_eV": 0.171, "conduction_edge": {"shift_eV": 0.158, "weight_kept_percent": 96, "on_the_dopant_percent": 0.9}, "valence_edge": {"shift_eV": -0.013, "weight_kept_percent": 99, "on_the_dopant_percent": 0.1}, "gap_between_the_cell's_filled_and_empty_bands_at_the_k_points_run_eV": 3.05, "conduction_band_at_the_level_that_one_electron_for_each_dopant_would_reach": {"slope_over_the_undoped_band's": 1.0, "with_only_the_seven_nearest_put_down_to_the_array": 0.99, "with_the_array's_own_slowing": 0.94, "weight_kept_percent": 95, "on_the_dopant_percent": 0.7, "mostly_in_its_shell": "d", "on_the_replaced_atom_when_undoped_percent": 3.1}, "scattering_potential_for_electrons_eV_ang3": 52.0}, "LAK, a meta-GGA made for gaps and bonding": {"k_mesh": "4×4×4, shifted off Γ", "spin": "It was run without spin.", "outcome": "It gives no free carriers.", "undoped_gap_eV": 2.263, "gap_change_eV": 0.157, "conduction_edge": {"shift_eV": 0.147, "weight_kept_percent": 96, "on_the_dopant_percent": 1.0}, "valence_edge": {"shift_eV": -0.011, "weight_kept_percent": 99, "on_the_dopant_percent": 0.1}, "gap_between_the_cell's_filled_and_empty_bands_at_the_k_points_run_eV": 2.406, "conduction_band_at_the_level_that_one_electron_for_each_dopant_would_reach": {"slope_over_the_undoped_band's": 0.99, "with_only_the_seven_nearest_put_down_to_the_array": 0.98, "with_the_array's_own_slowing": 0.96, "weight_kept_percent": 96, "on_the_dopant_percent": 0.8, "mostly_in_its_shell": "d", "on_the_replaced_atom_when_undoped_percent": 2.8}, "scattering_potential_for_electrons_eV_ang3": 43.0}, "agreement": "The methods agree on the number of free carriers. At the undoped lattice the gap widens in HSE06, r²SCAN, TASK and LAK."}, "run_times": ["PBEsol relaxation of a doped cell in VASP, 6 runs (56 atoms): 237 to 535 s each on 8 vCPUs (AMD EPYC, Intel Xeon).", "r²SCAN relaxation of a doped cell in VASP, 2 runs (56 atoms): 846 to 1,814 s each on 32 vCPUs (AMD EPYC, Intel Xeon).", "r²SCAN stress of the doped cell in VASP (56 atoms): 871 s on 32 vCPUs (AMD EPYC).", "r²SCAN stress of the undoped cell in VASP (56 atoms): 788 s on 32 vCPUs (AMD EPYC).", "r²SCAN bands of the doped cell in VASP (56 atoms): 1,165 s on 32 vCPUs (AMD EPYC).", "r²SCAN bands of the undoped cell in VASP (56 atoms): 653 s on 32 vCPUs (AMD EPYC).", "TASK bands of the doped cell in VASP (56 atoms): 1,358 s on 32 vCPUs (AMD EPYC).", "TASK bands of the undoped cell in VASP (56 atoms): 487 s on 32 vCPUs (AMD EPYC).", "LAK bands of the doped cell in VASP (56 atoms): 802 s on 32 vCPUs (AMD EPYC).", "LAK bands of the undoped cell in VASP (56 atoms): 460 s on 32 vCPUs (AMD EPYC).", "HSE06 bands of the doped cell in VASP (56 atoms): 4,985 s on 32 vCPUs (AMD EPYC).", "HSE06 bands of the undoped cell in VASP (56 atoms): 4,533 s on 32 vCPUs (AMD EPYC)."]}